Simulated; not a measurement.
{"formula": "Ca2AlF7", "space_group": "Pnma", "property": "Seebeck coefficient against doping and temperature", "of": {"carriers": "electrons"}, "method": {"name": "Boltzmann equation at a constant relaxation time, on HSE06's bands with spin–orbit coupling, as our own script fitted them to its levels and r²SCAN's", "program": "The DFT code and BoltzTraP2 26.3.1", "known_error": "In our only tests with gaps over 1 eV in r²SCAN, on three oxides and TiCoSb, whose gaps reach 2.2 eV, it fell short of all 14 measured coefficients, typically by a third. Our checks add no k-points between the lines that a note describes, so a value can occasionally be off by several times what they show, above all where many bands cross near an edge, as in a supercell."}, "notes": ["Each mass is that of one parabolic band with as many electrons and the same conductivity or Seebeck coefficient.", "The values without an axis are for grains of all orientations side by side.", "While one sign of carrier conducts, the coefficient depends on how the relaxation time changes with energy, and not on its length. The second set of values has scattering in proportion to the density of states, which in doped crystals missed measurements by more, nearly always falling short, and sometimes had the wrong sign.", "The highest power factor is sought among the dopings of 10¹⁷ to 10²¹ per cm³ that give the coefficient the carriers' own sign, and leave the Fermi level within 0.5 eV of the gap.", "Doping only moves the Fermi level in the static crystal's bands, which is crude at 10²¹ per cm³. Phonon drag and polarons are left out, and whether the crystal can be so doped or so heated isn't calculated.", "The remaining notes are on the crystal's structure and ground state.", "The gap of a halide in r²SCAN is typically 25 to 35% too narrow, by our tests."], "structure": {"cell": {"a": 7.677, "b": 6.987, "c": 9.525}, "sites": [["Ca", "4c", 0.1161, 0.25, 0.2415], ["Ca", "4c", 0.3044, 0.25, 0.8936], ["Al", "4c", 0.3118, 0.25, 0.5564], ["F", "4c", 0.0331, 0.25, 0.0088], ["F", "4c", 0.0967, 0.25, 0.6263], ["F", "4c", 0.374, 0.25, 0.1281], ["F", "8d", 0.1294, 0.5712, 0.1853], ["F", "8d", 0.2485, 0.5736, 0.9246]], "relaxed_in": "r²SCAN", "starting_structure": "a measured one from the Crystallography Open Database"}, "values": {"net_doping_per_cm3": [1e+18, 1e+19, 1e+20, 1e+21], "seebeck_coefficient_microvolt_per_K": {"300 K": [-425, -232, -79, null], "600 K": [-514, -318, -139, null], "900 K": [-568, -371, -184, null]}, "seebeck_coefficient_with_scattering_by_density_of_states_microvolt_per_K": {"300 K": [-383, -193, -53, null], "600 K": [-469, -274, -102, null], "900 K": [-520, -324, -141, null]}, "seebeck_coefficient_by_axis_microvolt_per_K": {"a": {"300 K": [null, -233, -79, null], "600 K": [-515, -319, -139, null], "900 K": [-569, -372, -185, null]}, "b": {"300 K": [-425, -233, -79, null], "600 K": [-514, -318, -139, null], "900 K": [-567, -370, -182, null]}, "c": {"300 K": [null, null, -78, null], "600 K": [-514, -318, -139, null], "900 K": [-568, -370, -184, null]}}, "conductivity_over_relaxation_time_1e18_per_ohm_m_s": {"300 K": [0.047, 0.47, 4.6, null], "600 K": [0.047, 0.47, 4.6, null], "900 K": [0.046, 0.46, 4.5, null]}, "conductivity_over_relaxation_time_by_axis_1e18_per_ohm_m_s": {"a": {"300 K": [null, 0.49, 4.9, null], "600 K": [0.049, 0.49, 4.8, null], "900 K": [0.048, 0.48, 4.7, null]}, "b": {"300 K": [0.046, 0.46, 4.5, null], "600 K": [0.045, 0.45, 4.4, null], "900 K": [0.044, 0.44, 4.3, null]}, "c": {"300 K": [null, null, 4.6, null], "600 K": [0.047, 0.46, 4.5, null], "900 K": [0.046, 0.45, 4.5, null]}}, "fermi_level_above_the_conduction_band_bottom_eV": {"300 K": [-0.06, 0.0, 0.13, null], "600 K": [-0.18, -0.06, 0.11, null], "900 K": [-0.32, -0.14, 0.08, null]}, "conductivity_mass_in_electron_masses": {"300 K": [0.59, 0.59, 0.61, null], "600 K": [0.6, 0.6, 0.62, null], "900 K": [0.62, 0.62, 0.63, null]}, "seebeck_mass_in_electron_masses": {"300 K": [0.59, 0.59, 0.59, null], "600 K": [0.59, 0.59, 0.59, null], "900 K": [0.59, 0.59, 0.6, null]}, "highest_power_factor_over_relaxation_time_1e10_W_per_m_K2_s": {"300 K": 3.2, "600 K": 8.9, "900 K": 16}, "doping_at_that_power_factor_per_cm3": {"300 K": 4e+19, "600 K": 1e+20, "900 K": 2e+20}, "seebeck_coefficient_at_that_power_factor_microvolt_per_K": {"300 K": -131, "600 K": -132, "900 K": -128}, "gap_of_these_bands_eV": 9.6}, "ground_state": {"method": "r²SCAN", "program": "dft", "energy_above_hull_meV_per_atom": 1, "magnetic_order": "none"}, "notes_on_the_results": {"notes": ["The bands are r²SCAN's, corrected by a fit to HSE06's own levels at 35 k-points. Near the edges the fit misses a point that is left out of it by about 3 meV, on average.", "The bands have a gap of 9.60 eV, against a gap of 8.17 eV in r²SCAN with spin–orbit coupling.", "Within 0.3 eV of their bottom, the conduction bands have minima at Γ (one valley).", "The sums count the calculated bands' states within 1.2 eV of the band edges, with BoltzTraP2's limit on the Fermi function's argument (fd._FD_XMAX) set to 60. For the second set, our script finds the mean squared velocity at each energy in bins of 0.005 meV, on up to eight randomly shifted k-meshes.", "BoltzTraP2 interpolated the bands from 205 k-points that symmetry leaves distinct, and misses further points near the edges by about 1 meV. The crystal's lattice planes lie up to 9.5 Å apart, so each k-point near a band edge was put on a line of 12 across the zone, at right angles to those planes. As a check, the sums were repeated with lines of half as many, and with a Fourier series that is smoother from one line to the next, each time with other random shifts. That changes the given tables of Seebeck coefficients and conductivities by 5% or less, with a coefficient's size taken as at least 86 μV/K and at most 500. Any that it changes by over 5%, or doesn't give, is null, as is an axis's coefficient wherever its conductivity is. So is any mass or power factor that rests on one, or itself changes by over 10%, or whose best doping isn't settled.", "A Seebeck coefficient is also null where the Fermi level would lie over 0.5 eV beyond the gap, which wasn't calculated."]}, "run_times": {"this_property": ["r²SCAN+SOC single point with band energies, 4 runs (40 atoms, 24 k-points): from 23 s (bands at 5 k-points) to 87 s (bands at 49 k-points) on 16 vCPUs, summing to 3.8 min.", "Gaussian-process model of a hybrid's correction to the bands, 3 runs: 1 s each on 4 vCPUs (Intel Xeon), summing to 3 s.", "HSE06+SOC single point with band energies, 5 runs (40 atoms, 8 k-points, bands at 6 k-points, light settings): 86 s to 2.0 min each on 32 vCPUs (AMD EPYC), summing to 8.2 min.", "r²SCAN+SOC single point with band energies, 3 runs (40 atoms, 24 k-points, bands at 47 k-points): 2.4 to 3.7 min each on 16 vCPUs (Intel Xeon), summing to 9.7 min.", "BoltzTraP2, band interpolation and Boltzmann transport, 3 runs (40 atoms, 40 bands): from 41 s (143 irreducible k-points) to 43 s (205 irreducible k-points) on 4 vCPUs (AMD EPYC), summing to 2.1 min.", "BoltzTraP2, band interpolation and search for valleys (40 atoms, 40 bands, 70 irreducible k-points): 3 s on 4 vCPUs (AMD EPYC).", "Together these used 8.1 vCPU-hours."]}}